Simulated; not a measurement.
{"series": "Core levels after a step on hydroxylated monoclinic HfO₂(-111), with 2.3 terminal OH and 2.3 bridging OH per nm²: M(C₅H₅)₂ binds at O–H and loses Cp as CpH", "what_changes": "the central atom M", "about": "These values are gathered from the members' own records, and the series may have further members that aren't given here. A pair of members is compared in the methods that have both. The methods disagree on it if two put it in opposite orders, each by more than any stated margin, and it's otherwise too close to tell if one is within that margin. Signs are counted likewise. A percentage is null where the mean size is within the margin. Agreement between methods doesn't show that they're right.", "quantities": [{"quantity": "C 1s binding energy from the clean face's vacuum level, in eV", "methods_and_checks": ["Plane-wave PAW DFT in VASP 6.6.1, as the difference of total energies with and without a core hole, corrected on a surface for the hole's periodic images. Each functional takes the same structure, which r²SCAN+rVV10 in our DFT code relaxed, mostly from a learned potential's proposal. Each element's binding energies are tied to one measured line, so the functionals' agreement on their size shows little, and it's their changes between members that test them. The runs have a frozen core, and on our test molecules r²SCAN's 2p shifts of Al, Si, P and S were on average 6 to 7% larger than all-electron PySCF's, by up to 0.6 eV, and some metals' were off by as large a share or more. A small shift whose initial- and final-state parts nearly cancel can be off by a larger one. A member with unlike atoms of an element gives the sort that its note names. Unless the quantity names an element, that atom can be of another element from one member to the next, as the one that binds comes first. Outside metals each face has its own zero, its vacuum level, so a change of binding energy between faces includes that of their potentials, and spectra wouldn't show it as it stands. Members can differ in their site and coverage, and their own records have the known errors."], "members": [{"member": "Co", "note": "1s of C in C5H5Co, bonded to H, 2 C and Co; its sort is unchecked against measurements", "r²SCAN": 289.3, "HSE06": 289.37, "PBEsol": 289.42}, {"member": "Ru", "note": "1s of C in C5H5Ru, bonded to H, 2 C and Ru; its sort is unchecked against measurements", "r²SCAN": 290.0, "HSE06": 290.11, "PBEsol": 290.06}], "agreement": {"margin": 0.1, "all methods": {"on_each_member's_sign": {"agree": 2, "disagree": 0}, "on_each_pair's_order": {"agree": 1, "disagree": 0}}, "HSE06 against r²SCAN": {"on_each_member's_sign": {"agree": 2, "disagree": 0}, "on_each_pair's_order": {"agree": 1, "disagree": 0}, "mean_difference": 0.09, "mean_absolute_difference_as_percent_of_the_mean_size": 0.0, "mean_absolute_difference_in_changes_between_members_as_percent_of_their_mean_size": 5.7}, "PBEsol against r²SCAN": {"on_each_member's_sign": {"agree": 2, "disagree": 0}, "on_each_pair's_order": {"agree": 1, "disagree": 0}, "mean_difference": 0.09, "mean_absolute_difference_as_percent_of_the_mean_size": 0.0, "mean_absolute_difference_in_changes_between_members_as_percent_of_their_mean_size": 8.6}}}, {"quantity": "shift from the substrate's own line, of a surface atom that the species has changed, in eV", "methods_and_checks": ["Plane-wave PAW DFT in VASP 6.6.1, as the difference of total energies with and without a core hole, corrected on a surface for the hole's periodic images. Each functional takes the same structure, which r²SCAN+rVV10 in our DFT code relaxed, mostly from a learned potential's proposal. Each element's binding energies are tied to one measured line, so the functionals' agreement on their size shows little, and it's their changes between members that test them. The runs have a frozen core, and on our test molecules r²SCAN's 2p shifts of Al, Si, P and S were on average 6 to 7% larger than all-electron PySCF's, by up to 0.6 eV, and some metals' were off by as large a share or more. A small shift whose initial- and final-state parts nearly cancel can be off by a larger one. A member with unlike atoms of an element gives the sort that its note names. Unless the quantity names an element, that atom can be of another element from one member to the next, as the one that binds comes first. Outside metals each face has its own zero, its vacuum level, so a change of binding energy between faces includes that of their potentials, and spectra wouldn't show it as it stands. Members can differ in their site and coverage, and their own records have the known errors."], "members": [{"member": "Co", "note": "1s of surface O bonded to Hf, and to Co of the species; its sort is unchecked against measurements", "r²SCAN": -1.14, "HSE06": -1.26, "PBEsol": -1.04}, {"member": "Ru", "note": "4f7/2 of surface Hf bonded to 6 O, and to Ru of the species; its sort is unchecked against measurements", "r²SCAN": -0.33, "HSE06": -0.29, "PBEsol": -0.3}], "agreement": {"margin": 0.1, "all methods": {"on_each_member's_sign": {"agree": 2, "disagree": 0}, "on_each_pair's_order": {"agree": 1, "disagree": 0}}, "HSE06 against r²SCAN": {"on_each_member's_sign": {"agree": 2, "disagree": 0}, "on_each_pair's_order": {"agree": 1, "disagree": 0}, "mean_difference": -0.04, "mean_absolute_difference_as_percent_of_the_mean_size": 10.9, "mean_absolute_difference_in_changes_between_members_as_percent_of_their_mean_size": 19.8}, "PBEsol against r²SCAN": {"on_each_member's_sign": {"agree": 2, "disagree": 0}, "on_each_pair's_order": {"agree": 1, "disagree": 0}, "mean_difference": 0.065, "mean_absolute_difference_as_percent_of_the_mean_size": 8.8, "mean_absolute_difference_in_changes_between_members_as_percent_of_their_mean_size": 8.6}}}]}